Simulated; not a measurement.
{"title": "GeCl₄ leaving (*O)GeCl₄, on bare rutile GeO₂(110) (after 4 HCl)", "sort": "desorption of a product", "process": "chemical etching, by neutral molecules or atoms in a vacuum, with no ions, light or solvent", "equation": "(*O)GeCl₄ → the surface without it + GeCl₄(g)", "notation": "A star marks an atom that is bound to the rest of the solid, a dot a dangling bond, and (g) one molecule or atom in the gas.", "surface": "bare rutile GeO₂(110). The surface had already been through *Ge + *O + HCl(g) → *Ge–Cl + *O–H. Then came *GeCl + *O + HCl(g) → *GeCl–Cl + *O–H. Then came *GeCl₂ + *O + HCl(g) → *GeCl₂–Cl + *O–H. Then came *GeCl₃ + *O + HCl(g) → *GeCl₃–Cl + *O–H. Each earlier step gave the lowest such product that a search found, whatever its barrier. A freer search of one of those steps ended with another bond broken, and the search for this step didn't start from that form, whatever its energy.", "series": [{"series": "A surface atom desorbs with its end groups (the earlier steps: 4 × HCl on one cation; what leaves with it: Cl₄)", "what_changes": "the surface and its site", "here": "bare rutile GeO₂(110); Ge"}, {"series": "A surface atom desorbs with its end groups (the surface: bare rutile GeO₂(110); the earlier steps: 4 × HX on one Ge; what leaves with it: X₄; the atom: Ge)", "what_changes": "the halogen X", "here": "Cl"}], "method": {"slab": "The slab was cut from the bulk crystal, with 4 trilayers, of which the lowest 2 are held. Its back is bare and relaxed. For this record DFT relaxed all but the 72 held atoms of the slab's 152 (Ge₄₈H₄O₉₆Cl₄), in a periodic cell of 10.62 by 10.62 Å at 72° (1.07 nm²) that is 30 Å high. The cell's sides and the held atoms' places were set beforehand, with our DFT code, another plane-wave PAW code.", "dft": "Plane-wave PAW DFT in VASP 6.6.1, with a cutoff of 500 eV, the Γ point alone, Gaussian smearing of 0.01 eV and a dipole correction. Each gas is one molecule in a box, at the same cutoff. The PAW datasets are VASP's Cl_h, Ge_d, H_GW and O_GW_new, whose projectors are applied in real space on slabs. Structures were converged on r²SCAN+rVV10's own forces, to 0.03 eV/Å unless a doubt says otherwise, by our optimiser, in which a learned potential only chooses the next point. Each energy is then a single point from a fresh start, with its total moment held at a whole number. Where a closed shell on a slab had orbitals that polarise easily, or a narrow gap, a start with opposed moments was tried too, and a triplet if that won, if the gap was narrow or, in r²SCAN+rVV10, if one atom had filled and empty levels close together. A molecule with a small gap was tried at other total moments. Other methods began from r²SCAN+rVV10's moments, and on a slab kept an open shell's total. The lowest state is given, and that search can miss a lower one. The values in HSE06-D3(BJ), rev-vdW-DF2 and RPBE are such single points on r²SCAN+rVV10's structures, and not those methods' own minima or saddles. RPBE has no dispersion term, so can put a state that dispersion binds, as it does a large adsorbed molecule, far too high. Short launches in RPBE start each run, seed its spins, and print the charges of r²SCAN+rVV10's orbitals, which they then hold still. Their energies and forces, of which VASP can warn, aren't used. HSE06's exact exchange is on VASP's coarser grid (PRECFOCK = Fast), which by an estimate puts about 1% of such cases off by 0.02 to 0.05 eV, or over 10% of a small value.", "search": "Paths were searched with the potential PET-MAD (PET-MAD-S 1.6, learned from r²SCAN without spin), with D3(BJ) added. From 1 choice of reacting atoms it relaxed 299 poses with the bonds half made, tried to climb from 20 of them to saddles, and drove the bonds from 30 other starts, and found 18 paths, repeats included. One of the lowest paths was then tried in DFT. A path, or another reaction altogether, may exist. Beside those counts, a second search from 30 new starts, with another learned potential, offered DFT no further path. The lowest product was also sought by a second search, from new starts.", "zero_point_terms": "They are harmonic, from the vibrations of 8 atoms at and around the reacting bonds, with all the others held. DFT's are from central differences of 0.03 Å, which soften the turning of an X–H, so that a free H₂'s or HF's reads up to about 200i cm⁻¹. "}, "known_errors": ["This sort of step hasn't been checked against measurements. Where 17 saddles from the same search were set against experiments, mostly for small molecules on silicon and metals, r²SCAN+rVV10's energy from the gas was off by 0.38 eV on average (70% of their mean size), and too low in 16. These checks, and any counts of repeated searches, are from calculations in our DFT code, another code. The quickest 26 of 28 steps that were searched afresh in both codes had the same sort of outcome, though in one a search found only a part of the path. Their r²SCAN+rVV10 barriers and other energies differed by a mean 0.018 eV (under 2%), and by at most 0.05 eV but for two reaction energies (0.13 and 0.28 eV), whose searches probably found different products. The other 2 weren't compared.", "In a random 44 steps with a whole barrier, a harder search from another seed moved that by a mean 0.04 eV (3%), and lowered no highest saddle by over 0.05 eV, but in two it found only a barrier 0.3 or 0.5 eV (5 or 48%) higher. Of eight with a partial or stray path, it lowered one by 1.05 eV (75% of those barriers' mean). Of 11 with no barrier, it gave a saddle in one. ", "Energies are electronic ones, extrapolated to no smearing, with no zero-point, thermal or entropy terms and no spin–orbit coupling. They hold for this slab and coverage, and the slab's size wasn't varied for this case.", "A surface that earlier steps prepared may not be in its lowest form. "], "doubts": ["Binding on this face changes with the number of layers. On the bare slab, split water is bound about 0.1 eV (7%) more weakly than with five or six."], "reacting_bonds": {"mechanism_searched": "The reacting Ge atom and its Cl₄ are drawn away from every atom that holds them. They may rest on others before they desorb.", "where_the_product's_search_began": "directly", "bonds_to_break": ["Ge115–O142"]}, "outcome": "No path for this step was found, so the barrier is unknown. The search ended thus: “It reacted in another way first.” The product is the lowest that a separate search with the potential found, relaxed by DFT.", "values": [{"quantity": "barrier", "definition": "No path was found.", "eV": null}, {"quantity": "reaction energy", "definition": "The energy of the products apart less that of the surface before the step. It's negative where the step releases energy. The surface after is the lowest of 2 relaxed forms.", "eV": {"r²SCAN+rVV10": 0.35, "HSE06-D3(BJ)": 0.4, "rev-vdW-DF2": 0.18, "RPBE": -1.11}, "agreement": "The slab's 3 methods with dispersion agree on the sign, and span 0.22 eV, or 63% of r²SCAN+rVV10's value. RPBE, without dispersion, has the opposite sign to r²SCAN+rVV10.", "zero_point_term_to_add_eV": {"r²SCAN+rVV10": -0.02}}], "states": {"about": "All of these are r²SCAN+rVV10's, unless a key names another method. An atom's number is its place in the cell, and a bonded neighbour is any atom within about 1.3 times the sum of the covalent radii, which at a saddle can be a mere contact. Energies count from the surface before the step, with any arriving gas far away. A slab's gap and edges are those of the whole thin slab at its k-points, surface states and underside included, so they aren't the material's own. Where a molecule has no bound empty level, its LUMO is a state of its box. The dipole is the whole cell's, and is positive where its positive end is on top. Bader's charges are from VASP's smooth valence density, in basins that critic2 found, and in tests lay up to 0.23 e from those of our DFT code (about 6% of Si's, and 10% of H's). ", "in_order": [{"state": "the surface before the step", "is": "a minimum", "energy_eV": 0.0, "lengths_Å": {"Ge115–O142": 1.89}, "bonded_neighbours_Å": {"Ge115": "O142 1.89, Cl145 2.13, Cl149 2.15, Cl147 2.23, Cl151 2.46", "O142": "Ge115 1.89, Ge123 1.89, Ge124 1.90"}, "bader_charges_e": {"Ge115": 2.03, "O142": -1.27}, "gap_eV": {"r²SCAN+rVV10": 1.64, "HSE06-D3(BJ)": 2.61}, "band_edges_from_the_vacuum_eV": {"r²SCAN+rVV10": {"highest_filled": -7.8, "lowest_empty": -6.16}, "HSE06-D3(BJ)": {"highest_filled": -8.46, "lowest_empty": -5.85}}, "dipole_e_Å": -0.12}, {"state": "the surface after the step", "is": "a minimum", "bonded_neighbours_Å": {"O142": "Ge123 1.80, Ge124 1.80"}, "bader_charges_e": {"O142": -1.21}, "gap_eV": {"r²SCAN+rVV10": 2.3, "HSE06-D3(BJ)": 3.54}, "band_edges_from_the_vacuum_eV": {"r²SCAN+rVV10": {"highest_filled": -7.24, "lowest_empty": -4.94}, "HSE06-D3(BJ)": {"highest_filled": -8.12, "lowest_empty": -4.58}}, "dipole_e_Å": 0.61}, {"state": "the leaving gas", "is": "a molecule of GeCl₄", "bonded_neighbours_Å": {"Ge115": "Cl151 2.11, Cl149 2.11, Cl145 2.11, Cl147 2.11"}, "bader_charges_e": {"Ge115": 1.94}, "homo_lumo_gap_eV": {"r²SCAN+rVV10": 5.28, "HSE06-D3(BJ)": 6.34}}]}, "structures": {"about": "Positions in Å of the reacting groups and the atoms that hold them, with the vacuum along +z. The minima and saddles are r²SCAN+rVV10's. The slab is periodic in its plane, so two bonded atoms may be printed a cell apart.", "the surface before the step": "Ge115 7.10 4.83 19.81; Ge123 5.86 4.11 16.73; Ge124 8.19 5.92 16.77; O142 6.99 5.03 17.94; Cl145 7.67 6.58 20.89; Cl147 9.15 3.95 19.68; Cl149 6.28 3.06 20.73; Cl151 4.81 5.71 19.75", "the surface after the step": "Ge123 5.94 4.15 16.79; Ge124 8.15 5.94 16.90; O142 6.97 5.07 17.94"}, "run_times": ["search for the lowest product with the learned potential PET-MAD and D3(BJ), 6 runs (146 to 152 atoms): 193 to 826 s each on 16 vCPUs (AMD EPYC, Intel Xeon).", "r²SCAN+rVV10 relaxation in VASP, with the learned potential PET-MAD choosing the steps, 16 runs (144 to 152 atoms): 773 to 4,294 s each on 32 vCPUs (AMD EPYC, Intel Xeon).", "r²SCAN+rVV10 single point in VASP, after a rough start in RPBE, 17 runs (144 to 152 atoms): 466 to 894 s each on 32 vCPUs (AMD EPYC, Intel Xeon).", "r²SCAN+rVV10 relaxation of a molecule in VASP, with the learned potential PET-MAD choosing the steps, 3 runs (2 to 5 atoms): 57 to 171 s each on 8 vCPUs (AMD EPYC).", "r²SCAN+rVV10 single point of a molecule in VASP, after a rough start in RPBE, 3 runs (2 to 5 atoms): 91 to 241 s each on 8 vCPUs (AMD EPYC).", "relaxations with the learned potential PET-MAD and D3(BJ) (152 atoms): 607 s on 8 vCPUs (AMD EPYC).", "search for the step's paths with the learned potential PET-MAD and D3(BJ), 2 runs (152 atoms): 2,133 to 4,384 s each on 16 vCPUs (AMD EPYC, Intel Xeon).", "starts for a second search with the learned potential PET-MAD and D3(BJ), 2 runs (152 atoms): 265 to 652 s each on 8 vCPUs (AMD EPYC).", "searches for saddles and their ends with a learned potential, and not DFT, 2 runs (152 atoms): 12 to 33 s each on one shared H100.", "r²SCAN+rVV10 search for saddles and their ends in VASP, with the learned potential PET-MAD choosing the steps, 2 runs (152 atoms): 7,678 to 7,869 s each on 32 vCPUs (AMD EPYC, Intel Xeon).", "first guesses at the step's saddles with the learned potential PET-MAD and D3(BJ) (152 atoms): 332 s on 16 vCPUs (Intel Xeon).", "relaxations with a learned potential, and not DFT (147 atoms): 6 s on one shared H100.", "checks of the proposed structures with the learned potential PET-MAD and D3(BJ) (152 atoms): 110 s on 8 vCPUs (AMD EPYC).", "rev-vdW-DF2 single point of a molecule in VASP, after a rough start in RPBE (5 atoms): 57 s on 8 vCPUs (AMD EPYC).", "RPBE single point of a molecule in VASP, after a rough start in RPBE (5 atoms): 28 s on 8 vCPUs (AMD EPYC).", "HSE06-D3(BJ) single point of a molecule in VASP, after a rough start in RPBE (5 atoms): 61 s on 8 vCPUs (AMD EPYC).", "rev-vdW-DF2 single point in VASP, after a rough start in RPBE, 2 runs (147 to 152 atoms): 597 to 680 s each on 16 vCPUs (AMD EPYC).", "RPBE single point in VASP, after a rough start in RPBE, 2 runs (147 to 152 atoms): 483 to 641 s each on 16 vCPUs (AMD EPYC).", "HSE06-D3(BJ) single point in VASP, after a rough start in RPBE, 2 runs (147 to 152 atoms): 1,403 to 2,175 s each on 32 vCPUs (AMD EPYC, Intel Xeon).", "r²SCAN+rVV10 force constants by finite differences in VASP, 2 runs (147 to 152 atoms): 4,106 to 17,824 s each on 32 vCPUs (AMD EPYC).", "r²SCAN+rVV10 force constants by finite differences in VASP (5 atoms): 1,551 s on 8 vCPUs (AMD EPYC)."]}